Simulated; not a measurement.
{"formula": "EuB2Se4", "space_group": "I422", "property": "relaxed structure and formation energy", "method": {"name": "r²SCAN", "program": "dft", "known_error": "On compounds other than oxides and halides in our tests, it missed measured formation enthalpies by 0.06 eV per atom and volumes by 1.6% on average. Its competing phases and elements may have used any of our builds. Put on one zero, their energies agreed within 0.13 meV per atom in nine of ten, but about one magnetic run in fifty ended in another state."}, "notes": ["A learned potential took the relaxation's first steps, and DFT finished it. No distortion of lower symmetry was looked for, except any that an order of spins or orbitals brings, so the crystal may be unstable against one.", "The hull is built from a list of measured and predicted phases of these elements, in the same method. Most of those were relaxed by a learned potential and then loosely by DFT, which in a few left the potential's cell as it was.", "r²SCAN can make the volume of a compound of divalent Eu 5% too small.", "r²SCAN can choose the wrong magnetic order, or give one to a crystal that really has none."], "caution": "Some of these results are doubtful; see the notes after them.", "structure": {"cell": {"a": 7.48, "c": 5.531}, "sites": [["Eu", "2a", 0, 0, 0], ["B", "4c", 0, 0.5, 0], ["Se", "8j", 0.1462, 0.6462, 0.25]], "relaxed_in": "r²SCAN", "before_relaxation": {"source": "a calculated one, made by putting other elements into a structure from the Materials Project or the Crystallography Open Database and relaxing it with the learned potential PET-OMat", "space_group": "I422", "cell": {"a": 7.538, "c": 5.537}, "sites": [["Eu", "2a", 0, 0, 0], ["B", "4c", 0, 0.5, 0], ["Se", "8j", 0.1464, 0.6464, 0.25]]}}, "values": {"formation_energy_eV_per_atom": -0.79, "energy_above_hull_meV_per_atom": 36, "cohesive_energy_eV_per_atom": 4.32, "band_gap_eV": 0.08, "gap_is_direct": true, "least_direct_gap_eV": 0.08, "density_g_per_cm3": 5.25, "volume_Å3_per_atom": 22.11, "magnetic_order": "ferromagnetic", "kind_of_order_is_decided_in_this_method": false, "net_moment_μB_per_formula_unit": 7.0, "dimensions_of_bonding": 3, "is_polar": false, "nearest_neighbours_Å": {"B–Se": 2.07, "Eu–Se": 3.18}, "neighbours": {"Eu": "8 Se at 3.18 Å", "B": "4 Se at 2.07 Å", "Se": "2 B at 2.07 Å (84° apart) and 2 Eu at 3.18 Å"}, "lowest_mixture_of_other_formulas": [{"formula": "BSe", "space_group": "C2/m", "share_of_atoms": 0.381, "formation_energy_eV_per_atom": -0.238, "structure_is_from": "our own calculations"}, {"formula": "Eu3Se4", "space_group": "I-43d", "share_of_atoms": 0.333, "formation_energy_eV_per_atom": -2.042, "structure_is_by_analogy": true}, {"formula": "BSe2", "space_group": "P2_1/c", "share_of_atoms": 0.286, "formation_energy_eV_per_atom": -0.194, "structure_is_from": "the Materials Project"}], "energy_above_that_mixture_meV_per_atom": 36}, "notes_on_the_results": {"notes": ["Through its 8 Se, Eu shares edges with 4 B, and corners with 8 Eu and 8 B. Through its 4 Se, B shares edges with 2 Eu and 2 B, and corners with 4 Eu.", "The formation energy is relative to distorted bcc Eu (antiferromagnetic in r²SCAN), α-rhombohedral B and trigonal Se.", "Another structure of this formula, one built by analogy with a form of EuB₂S₄, in space group P2_1/c, lies 10 meV per atom above the crystal.", "The magnetic order is undecided, since the lowest states are too close to rank with confidence.", "The gap depends on the order: in r²SCAN and on the same k-points, another state, with opposed spins and no net moment, has a gap of 0.21 eV.", "The band gap is direct, at the zone-boundary point k = (1, 0, 0). Both edges of the gap belong to the majority spin. r²SCAN puts europium's filled 4f states too high, so the real gap may be much wider than r²SCAN's. Here k is in the reciprocal axes of the conventional cell."]}, "run_times": {"relaxation_and_ground_state": ["r²SCAN single point, 12 runs (spin-polarised): from 18 s (7 atoms, 160 k-points, light settings) to 58 s (7 atoms, 768 k-points) on 4 vCPUs (Intel Xeon), summing to 7.0 min.", "r²SCAN single point, 6 runs (spin-polarised): from 21 s (14 atoms, 160 k-points, light settings) to 82 s (28 atoms, 192 k-points) on 16 vCPUs, summing to 3.5 min.", "r²SCAN relaxation (7 atoms, 160 k-points, spin-polarised, 6 steps): 58 s on 4 vCPUs (Intel Xeon).", "r²SCAN relaxation, 2 runs (7 atoms, 256 k-points, spin-polarised): 10 s (2 steps) and 22 s (6 steps) on 16 vCPUs.", "r²SCAN single point with band energies (7 atoms, 768 k-points, bands at 150 k-points, spin-polarised): 34 s on 16 vCPUs (Intel Xeon).", "r²SCAN single point with band energies (7 atoms, 768 k-points, bands at 3 k-points, spin-polarised): 1.7 min on 4 vCPUs (Intel Xeon).", "Together these used 1.9 vCPU-hours."]}}